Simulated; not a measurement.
{"material": "amorphous La₂O₃", "defect": "Cr in place of La", "method": "These results are calculated by density functional theory, in the hybrid HSE06 unless a key names another functional. The film is modelled by 6 periodic cells, with no surface, which were chosen from 9 for a low energy and a wide gap. First the learned potential PET-MAD-S 1.6 quenched them from the melt at about 400 K/ps, with springs to keep hot anions from pairing. r²SCAN then aged each by keeping whichever of over 100 local disturbances lowered it, and r²SCAN+rVV10 relaxed it to zero stress. Plain r²SCAN then relaxed its atoms once more. Each site is a random La atom of a cell. The film only relaxes about the defect, and isn't melted or annealed with it, so an impurity that was there during growth may be bonded otherwise. Our plane-wave PAW DFT code relaxed each charge at fixed volume and spin, first in r²SCAN (500 eV) from distorted starts and from the neighbouring charges' structures, and then in HSE06 (450 eV) from the best of those, at Γ. Spin–orbit coupling and zero-point motion are left out. Charged cells have Kumagai and Oba's correction, and vertical levels that of Gake et al., both in our own code, with the film's dielectric constants from perturbation theory in r²SCAN, at Γ in one to three of its cells.", "known_error": "In our tests, mostly on vacancies, H and main-group guests in oxides and nitrides, a site's thermodynamic level in HSE06 moved by 0.05 eV in VASP at the same structures (root mean square), by 0.2 in a cell four times as large, and by 0.2 with 60% more starts, which moved a mean of six sites by 0.1. Most hardly moved, and a few by 1 eV or more. Those starts moved HSE06's vertical levels by 0.4 eV, and formation energies in both HSE06 and r²SCAN by 0.2, apart from two sites in Si₃N₄. Where we compared them, HSE06's gaps of such cells lay from about 1.5 eV under measured ones (SiO₂ and AlN) to about 1 over (Nb₂O₅), so whether a level near an edge is in a real film's gap isn't settled.", "check_against_measurements": "In HSE06, eleven vertical levels in amorphous oxides were 0.9 eV from measured absorption, photoemission and detrapping energies (root mean square), which misses our bar of 0.6, though an absorption also has the attraction that these leave out. The error in a change was 1.2 eV, against 2.1 for predicting none. HSE06's thermodynamic levels in two silicate glasses failed against redox potentials in melts: under 80% of pairs were in order, and changes were worse than predicting none. A melt compensates each charge and these cells don't, and the errors follow the defect's charge, by about 1 eV for each unit.", "definitions": "A level is the Fermi level at which two relaxed charges are equal in energy, whatever barrier lies between them. A vertical level keeps the atoms of its first charge, and has no attraction between electron and hole. Each method's edges are its own highest filled and lowest empty levels of the same cell with nothing added. They can be tail states, and they and the film's own traps can lie on the miscoordinated atoms that a fast quench leaves. U is the level at which a charge gains an electron less that at which it loses one. It is given only at sites where every carrier is on or beside the defect, and the spin on the Cr changes in both steps with no bond between anions made or broken, so its mean needn't be the difference of the mean levels. A carrier counts as spread if under about half of it lies in a sphere of 15 atoms' volume. So small a cell can't hold a shallow, hydrogen-like state. A state with no unpaired electron is spin-restricted. Each method has its own state of each charge, which is the lowest that it found, except that one with a spread carrier has to be 0.7 eV lower to count, and one with a carrier trapped elsewhere 0.5 eV. Charges that weren't tried can be lower, as the film itself can trap further carriers. A bond is any contact within 0.45 Å of the covalent radii's sum that no third atom bridges at over 80°. Formation energies have the Fermi level at the method's own valence edge, and exchange atoms with bcc Cr and double hcp La. They leave out what the glass itself gained, where undoing the defect shows a gain. If the Cr held all the change, its formal valence would be the charge plus 3. An atom's spin or share is that in its Voronoi cell.", "charges_tried": ["+3", "+2", "+1", "0", "−1"], "site": "2 of 6", "place_angstrom": [-0.55, 11.29, 6.89], "bonds_of_the_La_that_was_there_in_r2scan": "O at 2.40, O at 2.41, O at 2.44, O at 2.46, O at 2.56, O at 2.57, O at 3.12 Å", "the_host_cells_atoms_by_number_of_bonds_in_r2scan": {"La": {"5": 3, "6": 22, "7": 17}, "O": {"3": 2, "4": 45, "5": 16}}, "structure_before_relaxing_made_from_the_r2scan_host": {"lattice_angstrom": [[12.335, 0.01, 0.877], [-0.002, 11.913, -0.196], [0.878, -0.191, 12.396]], "positions_angstrom": {"La1": [11.72, 5.11, 2.46], "La2": [0.9, 1.71, 1.1], "La3": [11.91, 8.24, 10.0], "La4": [2.47, 1.95, 6.88], "La5": [9.35, 4.81, 5.57], "La6": [5.28, 7.83, 4.28], "La7": [2.35, 6.82, 10.93], "La8": [1.89, 8.21, 2.51], "La9": [5.73, 7.85, 12.79], "La10": [8.53, 6.84, 8.87], "La11": [2.26, 8.27, 6.53], "La12": [7.99, 1.18, 5.45], "La13": [11.58, 1.24, 11.37], "La14": [8.39, 9.95, 6.96], "La15": [6.01, 4.24, 5.28], "La16": [12.45, 4.73, 8.74], "La17": [10.78, 10.87, 4.15], "La18": [6.68, 4.96, 1.93], "La19": [8.9, 7.6, 3.57], "La20": [12.09, 2.6, 5.4], "La21": [7.6, 1.67, 12.26], "La22": [9.28, 2.29, 2.24], "La23": [8.81, 10.61, 10.52], "La24": [4.78, 1.64, 3.23], "La25": [5.71, 0.94, 9.25], "La26": [4.99, 11.0, 5.89], "La27": [4.18, 5.23, 8.03], "La28": [11.47, 10.15, 0.89], "La29": [1.86, 11.37, 3.78], "La30": [7.36, 10.86, 2.18], "La31": [6.46, 4.61, 10.71], "La32": [4.02, 11.33, 0.02], "La33": [5.31, 8.68, 8.92], "La34": [8.42, 8.11, 0.33], "La35": [2.36, 10.85, 9.66], "La36": [3.16, 4.82, 1.18], "La37": [2.68, 2.66, 10.33], "La38": [10.42, 4.86, 11.69], "La39": [9.26, 2.66, 8.71], "La40": [11.43, 7.8, 6.16], "La41": [2.6, 4.99, 4.57], "O42": [13.7, 0.99, 9.83], "O43": [10.68, 9.62, 11.58], "O44": [9.04, 0.3, 3.48], "O45": [5.75, 0.48, 1.49], "O46": [4.12, 3.51, 6.28], "O47": [9.9, 0.02, 6.37], "O48": [3.83, 12.54, 10.68], "O49": [4.22, 10.81, 8.15], "O50": [10.41, 9.34, 8.23], "O51": [6.82, 8.51, 2.63], "O52": [7.16, 2.91, 3.63], "O53": [9.44, 6.22, 1.58], "O54": [1.07, 9.84, 7.94], "O55": [4.53, 5.93, 11.65], "O56": [6.68, -0.18, 10.95], "O57": [13.6, 3.72, 6.82], "O58": [6.92, 11.98, 7.09], "O59": [12.28, 0.83, 3.84], "O60": [8.77, 4.7, 9.81], "O61": [4.46, 9.42, 14.0], "O62": [2.85, 0.79, 2.04], "O63": [1.49, 7.08, 4.57], "O64": [8.97, 3.46, 13.06], "O65": [13.6, 8.9, 11.7], "O66": [9.36, 6.72, 6.78], "O67": [0.82, 0.82, 5.74], "O68": [2.44, 3.52, 12.39], "O69": [7.61, 9.08, 9.07], "O70": [3.99, 6.8, 2.36], "O71": [4.2, 6.32, 5.82], "O72": [7.81, 3.28, 6.62], "O73": [9.55, 9.46, 2.18], "O74": [2.21, 4.11, 8.59], "O75": [9.97, 7.04, 10.69], "O76": [10.15, 0.45, 9.63], "O77": [0.04, 12.14, -0.8], "O78": [4.74, 3.26, 9.47], "O79": [6.17, 6.3, 8.95], "O80": [8.75, 0.69, 0.34], "O81": [6.63, 6.41, 0.06], "O82": [4.5, 4.07, 3.35], "O83": [7.11, 6.02, 4.21], "O84": [11.06, 3.02, 0.91], "O85": [7.36, 2.37, 10.06], "O86": [0.24, 6.95, 7.19], "O87": [5.2, 3.7, 0.49], "O88": [6.73, 9.67, 0.01], "O89": [1.15, 6.62, 0.94], "O90": [3.41, 9.48, 4.81], "O91": [10.41, 3.51, 3.92], "O92": [3.61, 9.33, -1.38], "O93": [6.29, -0.03, 4.3], "O94": [11.18, 3.22, 10.17], "O95": [3.25, 7.37, 8.6], "O96": [12.62, 5.98, 11.01], "O97": [12.51, -1.95, 6.03], "O98": [9.59, 9.13, 5.15], "O99": [1.11, 3.88, 2.87], "O100": [6.24, 9.04, 6.2], "O101": [10.73, 3.74, 7.1], "O102": [12.7, 9.93, 2.89], "O103": [10.87, 6.38, 4.28], "O104": [3.54, 0.73, 5.07], "Cr105": [-0.55, 11.29, 6.89]}}, "gap_in_hse06_ev": 4.82, "gap_in_r2scan_ev": 3.8, "levels": [{"charges": "+3/+2", "above_valence_edge_in_hse06_ev": 0.85, "below_conduction_edge_in_hse06_ev": 3.98, "above_valence_edge_in_r2scan_ev": 0.62}, {"charges": "+2/+1", "above_valence_edge_in_hse06_ev": 1.59, "below_conduction_edge_in_hse06_ev": 3.23, "above_valence_edge_in_r2scan_ev": 1.29}, {"charges": "+1/0", "above_valence_edge_in_hse06_ev": 2.45, "below_conduction_edge_in_hse06_ev": 2.38, "above_valence_edge_in_r2scan_ev": 1.96}, {"charges": "0/−1", "above_valence_edge_in_hse06_ev": 3.4, "below_conduction_edge_in_hse06_ev": 1.43, "above_valence_edge_in_r2scan_ev": 2.86}], "vertical_levels": [{"from_charge": "+3", "to_charge": "+2", "above_valence_edge_in_hse06_ev": 2.06, "below_conduction_edge_in_hse06_ev": 2.77}, {"from_charge": "+2", "to_charge": "+3", "above_valence_edge_in_hse06_ev": -0.29, "below_conduction_edge_in_hse06_ev": 5.11, "notes_on_hse06": ["Here it lies within the valence band."]}, {"from_charge": "+2", "to_charge": "+1", "above_valence_edge_in_hse06_ev": 2.79, "below_conduction_edge_in_hse06_ev": 2.04}, {"from_charge": "+1", "to_charge": "+2", "above_valence_edge_in_hse06_ev": 0.43, "below_conduction_edge_in_hse06_ev": 4.39}, {"from_charge": "+1", "to_charge": "0", "above_valence_edge_in_hse06_ev": 4.28, "below_conduction_edge_in_hse06_ev": 0.55}, {"from_charge": "0", "to_charge": "+1", "above_valence_edge_in_hse06_ev": 0.44, "below_conduction_edge_in_hse06_ev": 4.39}, {"from_charge": "0", "to_charge": "−1", "above_valence_edge_in_hse06_ev": 4.86, "below_conduction_edge_in_hse06_ev": -0.04, "notes_on_hse06": ["Here it lies within the conduction band."]}, {"from_charge": "−1", "to_charge": "0", "above_valence_edge_in_hse06_ev": 1.52, "below_conduction_edge_in_hse06_ev": 3.3}], "u_by_charge_in_hse06_ev": {"+2": 0.75, "+1": 0.85, "0": 0.95}, "states_in_hse06": [{"charge": "+3", "unpaired_electrons": 0, "lowest_of_the_charges_tried_at_fermi_levels": "below 0.85 eV", "formation_energy_in_r2scan_ev": 0.58, "correction_included_in_hse06_ev": 0.24, "bonds_of_the_added_Cr": "O at 1.60, O at 1.63, O at 1.65, O at 1.65 Å", "other_minima": [{"uncorrected_energy_over_this_in_hse06_ev": 0.28, "unpaired_electrons": 2, "carriers": "some trapped elsewhere in the film"}], "unpaired_electrons_tried_in_either_method": [0, 2], "starts": {"HSE06": 2, "r²SCAN": 13}, "largest_force_ev_per_angstrom": 0.039, "relaxed_positions_of_atoms_that_moved_over_0.15_angstrom": {"La1": [11.78, 4.87, 2.63], "La2": [0.86, 1.63, 1.27], "La4": [2.56, 1.72, 6.93], "La7": [2.31, 6.63, 10.78], "La8": [1.82, 7.89, 2.36], "La11": [2.41, 7.96, 6.42], "La13": [11.52, 1.23, 11.57], "La15": [5.88, 4.24, 5.19], "La18": [6.85, 5.08, 1.85], "La20": [11.76, 2.23, 5.72], "La21": [7.74, 1.69, 12.19], "La22": [9.18, 2.29, 2.36], "La28": [11.52, 10.0, 0.89], "La29": [2.19, 11.01, 3.3], "La32": [4.17, 11.35, -0.03], "La35": [2.49, 10.96, 9.78], "La39": [9.28, 2.66, 8.87], "La40": [11.47, 7.57, 6.03], "La41": [2.4, 4.67, 4.68], "O42": [14.05, 1.11, 9.98], "O46": [4.0, 3.42, 6.34], "O47": [9.99, 0.48, 6.13], "O50": [10.9, 10.06, 8.1], "O53": [9.04, 6.28, 1.6], "O54": [1.11, 10.0, 7.78], "O57": [13.48, 3.31, 7.06], "O59": [12.56, 0.6, 4.2], "O61": [4.25, 9.44, 14.03], "O62": [2.93, 0.68, 1.94], "O63": [1.4, 6.89, 4.46], "O66": [9.49, 6.78, 6.87], "O67": [0.18, 0.27, 6.76], "O68": [2.55, 3.28, 12.59], "O69": [7.82, 9.14, 8.92], "O71": [4.03, 6.26, 5.79], "O72": [7.64, 3.38, 6.57], "O74": [2.26, 4.62, 9.05], "O75": [9.88, 7.19, 10.64], "O76": [9.7, 0.76, 10.2], "O77": [0.04, 12.03, -0.68], "O80": [8.77, 0.68, 0.62], "O82": [4.23, 3.96, 3.41], "O84": [11.13, 2.86, 1.22], "O89": [1.03, 6.42, 0.84], "O90": [3.49, 9.31, 4.81], "O91": [10.31, 3.27, 4.22], "O94": [11.26, 3.25, 10.31], "O95": [3.36, 7.43, 8.52], "O96": [12.41, 6.1, 10.98], "O97": [12.71, -2.01, 6.34], "O98": [9.8, 9.16, 5.24], "O99": [0.97, 3.73, 3.02], "O100": [6.39, 9.09, 6.01], "O101": [10.68, 3.8, 7.25], "O102": [12.64, 9.7, 3.09], "O103": [10.75, 6.26, 4.26], "O104": [3.32, 0.56, 5.06], "Cr105": [0.02, 10.6, 6.71]}}, {"charge": "+2", "unpaired_electrons": 1, "carriers": "on or beside the defect", "lowest_of_the_charges_tried_at_fermi_levels": "above 0.85 eV and below 1.59 eV", "formation_energy_in_r2scan_ev": 1.2, "correction_included_in_hse06_ev": 0.03, "bonds_of_the_added_Cr": "O at 1.66, O at 1.69, O at 1.72, O at 1.72 Å", "atoms_with_most_spin": [{"atom": "Cr105", "spin": 0.95}], "unpaired_electrons_tried_in_either_method": [1], "starts": {"HSE06": 1, "r²SCAN": 9}, "largest_force_ev_per_angstrom": 0.024, "relaxed_positions_of_atoms_that_moved_over_0.15_angstrom": {"La1": [11.78, 4.91, 2.63], "La2": [0.86, 1.65, 1.28], "La4": [2.53, 1.69, 6.9], "La7": [2.31, 6.64, 10.78], "La8": [1.82, 7.91, 2.36], "La11": [2.37, 8.05, 6.43], "La13": [11.51, 1.25, 11.57], "La18": [6.85, 5.06, 1.86], "La20": [11.73, 2.12, 5.83], "La28": [11.53, 10.01, 0.87], "La29": [2.17, 11.02, 3.35], "La38": [10.34, 5.0, 11.67], "La39": [9.25, 2.68, 8.89], "La40": [11.49, 7.61, 6.06], "La41": [2.41, 4.7, 4.69], "O42": [14.01, 1.12, 9.98], "O46": [4.0, 3.42, 6.34], "O47": [9.96, 0.38, 6.17], "O50": [10.9, 9.92, 8.05], "O53": [9.07, 6.28, 1.61], "O54": [1.13, 9.94, 7.78], "O57": [13.48, 3.31, 7.03], "O59": [12.55, 0.61, 4.2], "O61": [4.25, 9.44, 14.05], "O62": [2.92, 0.69, 1.95], "O63": [1.42, 6.91, 4.46], "O66": [9.5, 6.76, 6.89], "O67": [0.35, 0.29, 6.59], "O68": [2.59, 3.25, 12.54], "O69": [7.8, 9.15, 8.92], "O72": [7.66, 3.38, 6.58], "O74": [2.26, 4.65, 9.05], "O75": [9.88, 7.21, 10.62], "O76": [9.69, 0.77, 10.21], "O80": [8.77, 0.69, 0.64], "O82": [4.27, 3.97, 3.42], "O84": [11.15, 2.89, 1.23], "O85": [7.26, 2.48, 10.08], "O89": [1.0, 6.45, 0.82], "O90": [3.54, 9.32, 4.82], "O91": [10.36, 3.24, 4.26], "O94": [11.24, 3.27, 10.33], "O95": [3.37, 7.46, 8.52], "O96": [12.41, 6.11, 10.97], "O97": [12.78, -2.12, 6.28], "O98": [9.79, 9.15, 5.22], "O100": [6.48, 9.13, 5.94], "O101": [10.67, 3.75, 7.27], "O102": [12.65, 9.72, 3.03], "O103": [10.75, 6.26, 4.26], "O104": [3.37, 0.56, 5.03], "Cr105": [0.01, 10.61, 6.66]}}, {"charge": "+1", "unpaired_electrons": 2, "carriers": "on or beside the defect", "lowest_of_the_charges_tried_at_fermi_levels": "above 1.59 eV and below 2.45 eV", "formation_energy_in_r2scan_ev": 2.49, "correction_included_in_hse06_ev": -0.04, "bonds_of_the_added_Cr": "O at 1.75, O at 1.77, O at 1.78, O at 1.79 Å", "atoms_with_most_spin": [{"atom": "Cr105", "spin": 1.84}], "unpaired_electrons_tried_in_either_method": [0, 2], "starts": {"HSE06": 1, "r²SCAN": 11}, "largest_force_ev_per_angstrom": 0.02, "relaxed_positions_of_atoms_that_moved_over_0.15_angstrom": {"La1": [11.78, 4.91, 2.65], "La2": [0.85, 1.64, 1.27], "La4": [2.46, 1.64, 6.9], "La7": [2.28, 6.65, 10.78], "La8": [1.8, 7.91, 2.39], "La11": [2.34, 8.1, 6.44], "La13": [11.52, 1.25, 11.56], "La14": [8.49, 10.08, 6.92], "La18": [6.83, 5.05, 1.88], "La20": [11.73, 2.08, 5.88], "La28": [11.52, 10.01, 0.87], "La29": [2.14, 11.02, 3.41], "La38": [10.33, 5.01, 11.68], "La39": [9.23, 2.69, 8.91], "La40": [11.48, 7.63, 6.08], "La41": [2.43, 4.71, 4.71], "O42": [13.95, 1.12, 10.02], "O46": [3.99, 3.4, 6.36], "O47": [9.94, 0.33, 6.2], "O50": [10.82, 9.87, 8.09], "O53": [9.06, 6.27, 1.62], "O54": [1.15, 9.91, 7.8], "O57": [13.47, 3.33, 7.04], "O59": [12.53, 0.63, 4.17], "O61": [4.23, 9.44, 14.06], "O63": [1.42, 6.91, 4.49], "O66": [9.48, 6.74, 6.89], "O67": [0.41, 0.38, 6.48], "O68": [2.59, 3.24, 12.53], "O69": [7.77, 9.14, 8.94], "O72": [7.67, 3.37, 6.59], "O74": [2.25, 4.65, 9.07], "O75": [9.86, 7.22, 10.62], "O76": [9.67, 0.78, 10.23], "O77": [0.02, 12.05, -0.67], "O80": [8.76, 0.68, 0.66], "O82": [4.29, 3.97, 3.43], "O84": [11.15, 2.88, 1.21], "O85": [7.24, 2.48, 10.1], "O89": [0.99, 6.46, 0.82], "O90": [3.55, 9.33, 4.84], "O91": [10.39, 3.25, 4.25], "O94": [11.22, 3.27, 10.34], "O95": [3.36, 7.46, 8.52], "O96": [12.39, 6.11, 10.98], "O97": [12.78, -2.16, 6.23], "O98": [9.76, 9.14, 5.21], "O100": [6.48, 9.12, 5.96], "O101": [10.66, 3.74, 7.29], "O102": [12.64, 9.73, 3.0], "O103": [10.75, 6.27, 4.27], "O104": [3.39, 0.55, 5.03], "Cr105": [0.0, 10.62, 6.63]}}, {"charge": "0", "unpaired_electrons": 3, "carriers": "on or beside the defect", "lowest_of_the_charges_tried_at_fermi_levels": "above 2.45 eV and below 3.40 eV", "formation_energy_in_r2scan_ev": 4.45, "bonds_of_the_added_Cr": "O at 1.89, O at 1.98, O at 2.00, O at 2.03, O at 2.21 Å", "atoms_with_most_spin": [{"atom": "Cr105", "spin": 2.84}], "unpaired_electrons_tried_in_either_method": [1, 3], "starts": {"HSE06": 1, "r²SCAN": 10}, "largest_force_ev_per_angstrom": 0.017, "relaxed_positions_of_atoms_that_moved_over_0.15_angstrom": {"La1": [11.86, 4.9, 2.66], "La2": [0.9, 1.54, 1.15], "La3": [11.82, 8.4, 9.89], "La4": [2.5, 1.7, 6.92], "La7": [2.23, 6.7, 10.79], "La8": [1.87, 8.09, 2.42], "La13": [11.51, 1.29, 11.53], "La14": [8.56, 10.01, 6.94], "La16": [12.49, 4.74, 8.89], "La18": [6.84, 5.03, 1.87], "La20": [11.99, 2.32, 5.69], "La28": [11.52, 10.01, 0.82], "La29": [1.97, 11.27, 3.74], "La35": [2.29, 11.0, 9.57], "La37": [2.75, 2.79, 10.44], "La38": [10.32, 5.03, 11.67], "La39": [9.24, 2.71, 8.88], "La41": [2.5, 4.84, 4.74], "O42": [13.85, 1.27, 10.01], "O44": [9.09, 0.28, 3.63], "O47": [10.28, -0.04, 6.45], "O49": [4.19, 11.01, 8.07], "O50": [10.65, 9.59, 8.04], "O53": [9.07, 6.25, 1.58], "O54": [0.96, 10.1, 7.69], "O57": [13.56, 3.5, 7.09], "O59": [12.42, 0.73, 3.99], "O61": [4.35, 9.37, 13.92], "O65": [13.61, 8.9, 11.48], "O67": [0.81, 0.47, 5.94], "O68": [2.51, 3.35, 12.63], "O74": [2.24, 4.73, 9.13], "O75": [9.85, 7.22, 10.6], "O76": [9.68, 0.78, 10.2], "O80": [8.72, 0.66, 0.69], "O82": [4.33, 3.99, 3.42], "O84": [11.16, 2.85, 1.16], "O85": [7.24, 2.49, 10.1], "O91": [10.39, 3.3, 4.19], "O92": [3.77, 9.37, -1.44], "O94": [11.2, 3.31, 10.31], "O95": [3.32, 7.55, 8.43], "O96": [12.38, 6.13, 11.04], "O99": [1.04, 3.84, 3.12], "Cr105": [-0.37, 10.87, 6.41]}}, {"charge": "−1", "unpaired_electrons": 4, "carriers": "on or beside the defect", "lowest_of_the_charges_tried_at_fermi_levels": "above 3.40 eV", "formation_energy_in_r2scan_ev": 7.31, "correction_included_in_hse06_ev": 0.16, "bonds_of_the_added_Cr": "O at 2.07, O at 2.10, O at 2.10, O at 2.28, O at 2.46 Å", "atoms_with_most_spin": [{"atom": "Cr105", "spin": 3.75}], "unpaired_electrons_tried_in_either_method": [0, 2, 4], "starts": {"HSE06": 1, "r²SCAN": 12}, "largest_force_ev_per_angstrom": 0.014, "relaxed_positions_of_atoms_that_moved_over_0.15_angstrom": {"La1": [11.88, 4.89, 2.65], "La2": [0.91, 1.49, 1.11], "La3": [11.79, 8.4, 9.87], "La4": [2.51, 1.69, 6.91], "La7": [2.21, 6.72, 10.83], "La11": [2.19, 8.39, 6.47], "La13": [11.48, 1.3, 11.51], "La14": [8.56, 9.99, 6.92], "La16": [12.5, 4.74, 8.88], "La17": [10.91, 10.81, 4.13], "La18": [6.86, 4.99, 1.89], "La20": [12.02, 2.36, 5.67], "La26": [5.14, 10.98, 5.86], "La28": [11.46, 10.03, 0.78], "La29": [1.99, 11.28, 3.75], "La35": [2.26, 11.0, 9.56], "La37": [2.73, 2.8, 10.45], "La38": [10.31, 5.03, 11.66], "La39": [9.21, 2.72, 8.86], "La41": [2.54, 4.85, 4.74], "O42": [13.88, 1.29, 9.98], "O44": [9.13, 0.26, 3.61], "O46": [4.08, 3.45, 6.41], "O47": [10.17, 0.03, 6.41], "O49": [4.2, 10.97, 8.1], "O50": [10.56, 9.57, 8.1], "O53": [9.05, 6.23, 1.59], "O54": [0.98, 10.05, 7.72], "O57": [13.59, 3.52, 7.1], "O59": [12.43, 0.77, 3.97], "O65": [13.58, 8.91, 11.47], "O67": [0.84, 0.51, 5.87], "O68": [2.48, 3.36, 12.66], "O71": [4.36, 6.16, 5.76], "O74": [2.24, 4.74, 9.15], "O75": [9.82, 7.2, 10.6], "O76": [9.59, 0.82, 10.26], "O80": [8.73, 0.64, 0.71], "O82": [4.37, 3.98, 3.42], "O84": [11.16, 2.82, 1.13], "O85": [7.22, 2.49, 10.09], "O91": [10.42, 3.33, 4.16], "O94": [11.18, 3.31, 10.29], "O95": [3.31, 7.54, 8.44], "O96": [12.37, 6.12, 11.07], "O97": [12.75, -2.28, 5.73], "O99": [1.06, 3.86, 3.14], "O100": [6.42, 9.08, 6.0], "O102": [12.72, 9.96, 2.7], "Cr105": [-0.45, 10.98, 6.51]}}]}